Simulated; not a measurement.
{"formula": "C6H12N2O6P2Zn2", "space_group": "P2_1/c", "property": "surface energy and band edges", "of": {"face": "(1 0 -1)", "termination": "H, with half a plane of C at 0.22 Å, N at 0.38 Å and OH at 0.89 Å beneath it as cut"}, "method": {"name": "r²SCAN+rVV10 on a slab, with HSE06 for the band edges that are marked so", "program": "dft", "known_error": "In our tests on ten faces, ionisation energies were on average 0.4 eV off in HSE06 and 0.8 in r²SCAN, and up to 1.1 and 1.7 too low (MgO), and seven faces' affinities 0.3 and 0.4 eV off on average, and up to 0.9 and 1.2; the surface energy is untested."}, "notes": ["The band edges are the crystal's own, and leave out the face's states in the gap.", "The cut isn't flat, but goes round some atoms.", "The cut breaks 2.2 H–C (1.09 Å), 2.2 N–C (1.48 Å) and 2.2 Zn–O (1.91 Å) bonds per nm², for the two new faces together.", "The slab is bare and stoichiometric. A learned potential (PET-OMat) chose its cut and starting positions, from which r²SCAN+rVV10 relaxed it, with its middle held. A reconstruction may have been missed.", "The remaining notes are on the crystal's structure and ground state.", "The gap in r²SCAN+rVV10 is typically 20 to 30% too narrow, by our tests."], "caution": "Some of these results are doubtful; see the notes after them.", "values": {"surface_energy_J_per_m2": 0.53, "ionisation_energy_eV": 6.38, "electron_affinity_eV": 0.61, "ionisation_energy_hse06_eV": 7.15, "electron_affinity_hse06_eV": 0.09, "gap_at_face_eV": 2.66, "filled_surface_states_above_valence_top_eV": 0.62, "empty_surface_states_below_conduction_bottom_eV": 2.49, "tensile_surface_stress_averaged_over_directions_N_per_m": 0.2, "outer_atoms_move_out_from_slab_middle_A": {"H": 0.17}}, "structure": {"cell": {"a": 6.105, "b": 10.588, "c": 9.44, "beta": 118.27}, "sites": [["N", "4e", 0.0878, 0.1246, 0.0669], ["H", "4e", 0.0075, 0.2098, 0.6536], ["H", "4e", 0.0737, 0.6079, 0.6847], ["H", "4e", 0.099, 0.7082, 0.0567], ["H", "4e", 0.1254, 0.5946, 0.3152], ["H", "4e", 0.2552, 0.1217, 0.9162], ["H", "4e", 0.298, 0.5942, 0.5286], ["Zn", "4e", 0.4321, 0.1055, 0.2741], ["C", "4e", 0.0544, 0.2361, 0.5595], ["C", "4e", 0.0975, 0.0782, 0.9218], ["C", "4e", 0.1239, 0.5636, 0.4248], ["P", "4e", 0.3407, 0.1556, 0.5955], ["O", "4e", 0.3328, 0.1387, 0.4339], ["O", "4e", 0.3415, 0.0304, 0.6771], ["O", "4e", 0.4499, 0.7443, 0.792]], "relaxed_in": "r²SCAN+rVV10", "starting_structure": "a measured one from the Crystallography Open Database", "slab": {"atoms": 180, "thickness_A": 18.0, "surface_cell": {"a": 8.47, "b": 10.59, "gamma": 90.0}}}, "ground_state": {"method": "r²SCAN+rVV10", "program": "dft", "energy_above_hull_meV_per_atom": 124, "magnetic_order": "none"}, "notes_on_the_results": {"notes": ["Relaxing forms new H–C bonds of 1.09 Å in place of severed ones.", "It moves H atoms by up to 3.2 Å, so the values are of a face that has rearranged, and may no longer end as it was cut.", "The face's states suggest that broken N–C bonds are left dangling, and a face that rebonds can have a far lower energy and other band edges."]}, "run_times": {"this_property": ["The learned potential PET-OMat, first guess at the structure, which DFT may not use (60 atoms): 26 s on 4 vCPUs (AMD EPYC).", "The learned potential PET-OMat, screening and relaxations of candidate slabs, 4 runs: from 4.8 min (at most 128 atoms, 1 face) to 21 min (at most 128 atoms, 6 faces) on 16 vCPUs, summing to 51 min.", "r²SCAN+rVV10 relaxation in a fixed cell, 6 runs (cell with vacuum): from 56 s (120 atoms, 6 k-points, 10 steps) to 2.4 min (180 atoms, 6 k-points, 12 steps) on 16 vCPUs, summing to 11 min.", "r²SCAN+rVV10 single point, 12 runs: from 10 s (60 atoms, 30 k-points) to 60 s (180 atoms, 8 k-points, cell with vacuum) on 16 vCPUs (AMD EPYC), summing to 5.7 min.", "r²SCAN+rVV10 single point with band energies, 5 runs: from 7 s (60 atoms, 12 k-points, bands at 1 k-point) to 2.2 min (180 atoms, 8 k-points, bands at 14 k-points, cell with vacuum) on 16 vCPUs, summing to 5.6 min.", "HSE06 single point with band energies (60 atoms, 12 k-points, bands at 5 k-points): 37 s on 16 vCPUs (AMD EPYC).", "HSE06 single point, 3 runs (120 atoms, cell with vacuum): from 74 s to 1.7 min (both of those: 4 k-points) on 16 vCPUs, summing to 4.2 min.", "Together these used 21 vCPU-hours.", "These runs were for 3 cuts of its faces together."]}}